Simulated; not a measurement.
{"formula": "Y2Zn3Si", "space_group": "Pmm2", "property": "plasma frequency and Fermi velocity", "method": {"name": "r²SCAN", "program": "The DFT code and BoltzTraP2 26.3.1", "known_error": "In our tests on 28 metals, its plasma frequencies missed the measured ones by 13% in the median and were mostly too high, most of all in the magnets Fe and FeSn, at 1.7 and 2.6 times the measured."}, "notes": ["BoltzTraP2 interpolated the bands from 1925 irreducible k-points. The sums over the Fermi surface are at 300 K, without spin–orbit coupling. The plasma frequency is Drude's, unscreened. All electrons are taken to have one mean free path λ, which isn't calculated. Correlations that make electrons heavier are left out."], "values": {"plasma_frequency_eV": 4.26, "rms_fermi_velocity_1e5_m_per_s": 5.09, "resistivity_times_mean_free_path_1e-16_ohm_m2": 14.8, "lowest_plasma_frequency_eV": 3.65, "highest_plasma_frequency_eV": 4.77, "resistivity_times_mean_free_path_along_best_axis_1e-16_ohm_m2": 11.3, "resistivity_times_mean_free_path_along_worst_axis_1e-16_ohm_m2": 22.4}, "structure": {"cell": {"a": 3.92, "b": 4.158, "c": 7.355}, "sites": [["Y", "1a", 0, 0, 0], ["Y", "1b", 0, 0.5, 0.4756], ["Zn", "1c", 0.5, 0, 0.3214], ["Zn", "1c", 0.5, 0, 0.6544], ["Zn", "1d", 0.5, 0.5, 0.8224], ["Si", "1d", 0.5, 0.5, 0.151]], "relaxed_in": "r²SCAN", "starting_structure": "a calculated one from the Alexandria database"}, "ground_state": {"method": "r²SCAN", "program": "dft", "energy_above_hull_meV_per_atom": 28, "magnetic_order": "none"}, "notes_on_the_results": {"notes": ["The plasma frequency is 4.77 eV along a, 4.30 along b and 3.65 along c, with a root mean square of 4.26. On their own k-mesh, these sums have 0.54 states per eV and atom at the Fermi level.", "The resistivity times λ is 11.3 × 10⁻¹⁶ Ω m² along a, 14.4 along b and 22.4 along c, with a harmonic mean of 14.8."]}, "run_times": {"this_property": ["r²SCAN single point with band energies (6 atoms, 392 k-points, bands at 120 k-points): 19 s on 4 vCPUs (Intel Xeon).", "r²SCAN single point with band energies, 6 runs (6 atoms, 392 k-points): from 6 s (bands at 320 k-points) to 39 s (bands at 720 k-points) on 16 vCPUs, summing to 84 s.", "BoltzTraP2, band interpolation and Boltzmann transport, 4 runs (6 atoms, 5 bands): from 5 s (120 irreducible k-points) to 21 s (1,925 irreducible k-points) on 4 vCPUs (AMD EPYC), summing to 39 s.", "Together these used 26 vCPU-minutes."]}}